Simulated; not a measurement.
{"material": "amorphous SiO₂/largely crystalline HfO₂ with an oxide layer of 75% Nb and 25% B", "family": "dipole layers between amorphous silica and largely crystalline hafnia", "design": {"dopant": "Nb", "codopant": "B", "share": 25}, "added_cations_1e14_per_cm2": {"B": 1.81, "Nb": 5.44}, "method": "Learned potentials made this structure. NEP89 quenched the two films, and PET-MAD relaxed them, and then, with every mass set to 25 u, melted the middle of the stack at 5000 K, held it at 3200 K for 4.5 ps, cooled it to 1400 K in 9 ps and then to 100 K, and relaxed it. r²SCAN at 500 eV (PAW, Γ point, dipole correction) then relaxed it for up to 12 steps, towards 0.12 eV/Å. Atoms tagged 0 stayed where the potentials put them, and those tagged 2 moved as one body. The undoped stacks' and crystalline oxides' values were calculated beforehand in the DFT code, with the same PAW files. A threshold shift is the vacuum step of a blank, which is the same stack with a layer of HfO₂, less this stack's.", "check_against_measurements": "This method missed its check: for six elements, differences between mean shifts were 0.32 V off, where 0.25 was allowed and predicting no change gives 0.44. That supports a large change's direction, and not its size. The other quantities are unchecked. No measured shift was compared for B. No measured shift was compared for Nb.", "limits": "There is no silicon channel, gate metal or fixed charge, and the layer was put at the interface by hand. The potentials have no explicit long-range electrostatics. PET-MAD's energies favour large dipoles more than r²SCAN's do, so it probably exaggerates differences between layers. The slab's free faces can set its gap. The melt's height is fixed by an assumed volume for each oxide, which the added thickness mostly repeats.", "note": "This is one small glass. Its step scatters from glass to glass by 0.6 to 1.2 V, depending on the layer, so only the mean of many is a prediction. A state's shares are as the DFT code divides it among the atoms, and another division would give other shares.", "zero_of_the_shifts": "The blank only adds HfO₂ to HfO₂, which should shift nothing, yet its vacuum step lies 0.26 ± 0.05 V from that of the stack with no layer, for an unknown cause. So the zero of these shifts is unsure by about that much, and those from the blank were mostly more negative than the measured ones. This layer's mean shift is negative from the blank and positive from the stack with no layer, so the calculation doesn't show which way it moves a threshold.", "threshold_shift_of_all_cells_V": {"mean": -0.247, "standard_error": 0.063, "cells": 122, "mean_from_the_stack_with_no_layer": 0.011}, "r2SCAN": {"vacuum_step_hafnia_less_silica_eV": -1.644, "slab_gap_eV": 3.056, "highest_filled_state_shares": {"Si": 0.0, "O": 0.96, "Hf": 0.04, "B": 0.0, "Nb": 0.0}, "lowest_empty_state_shares": {"Si": 0.0, "O": 0.32, "Hf": 0.05, "B": 0.0, "Nb": 0.62}, "threshold_shift_V": 0.028, "largest_force_left_eV_per_angstrom": 0.07, "dopants": {"B": {"effective_coordination_number": 2.95, "oxygen_bond_angstrom": 1.367, "share_of_its_oxygens_on_Si": 0.0, "share_of_its_oxygens_on_Hf": 0.67}, "Nb": {"effective_coordination_number": 4.73, "oxygen_bond_angstrom": 1.909, "share_of_its_oxygens_on_Si": 0.17, "share_of_its_oxygens_on_Hf": 0.57}}, "Si_O_Si_bridges": 44, "oxygens_on_one_Si": 8, "O_O_bonds": 0}, "structure_from_the_learned_potentials": {"cell_angstrom": [10.5, 10.5, 29.0], "elements": "Si O Si O O O O O O Si O O O O Si Si O Si O Si O O O O Si O Si Si O O Si O O Si Si Si O O O Si O Si O O O Si Si Si Si O O O O O O O O O O O Si Si O O Si O O Si O O O O Hf O O O O O O O O O O O Hf Hf Hf O Hf O O O O O Hf Hf O O Hf O Hf O O O Hf O O O O Hf Hf O O Hf O O O O Hf Hf O O Hf Hf O O Hf O O Hf O O O Hf Hf O O O Hf O Hf O Hf O O O O O B O O O O Nb O Nb O Nb O O Nb O O Nb O Nb O B O O", "tags": "11101010110010101110000110000110000010011010110111100110111000100001110011112122211211121222111221212222121122212221211121121112211112211221222211111111111111111111111111", "positions_angstrom": [[5.441, 8.235, 11.409], [0.034, 0.867, 10.206], [2.589, 8.959, 11.273], [9.895, 1.526, 5.982], [6.219, 4.06, 11.739], [2.95, 8.216, 5.26], [5.855, 4.711, 19.195], [3.954, 6.67, 8.685], [0.832, 4.463, 13.496], [0.993, 2.942, 13.939], [7.539, 0.433, 5.213], [5.524, 9.154, 5.185], [1.589, 7.717, 11.507], [8.316, 4.594, 7.625], [7.437, 10.474, 11.412], [4.426, 3.384, 8.508], [5.81, 6.706, 11.737], [7.258, 4.395, 8.822], [1.927, 2.23, 10.413], [0.412, 2.685, 6.525], [1.203, 8.597, 7.171], [1.874, 0.763, 8.149], [1.94, 2.366, 6.108], [7.405, 5.577, 9.971], [8.858, 9.466, 13.842], [10.326, 4.081, 5.96], [7.068, 9.426, 5.655], [8.041, 10.284, 8.255], [0.317, 2.795, 8.154], [5.444, 8.447, 9.802], [1.118, 1.19, 11.435], [9.375, 7.399, 7.205], [2.1, 6.208, 6.754], [9.219, 7.242, 5.588], [4.06, 9.236, 5.914], [2.875, 1.327, 6.959], [0.554, 1.909, 12.754], [3.12, 4.274, 8.179], [8.546, 5.795, 5.263], [6.895, 5.521, 11.538], [9.568, 8.038, 13.601], [1.636, 7.568, 5.981], [8.69, 10.357, 12.453], [5.764, 4.244, 8.154], [7.433, 3.03, 9.694], [6.231, 2.755, 10.769], [8.265, 1.59, 6.09], [4.136, 8.261, 8.893], [0.662, 6.89, 10.43], [4.785, 2.784, 10.001], [7.759, 10.21, 9.837], [0.289, 7.352, 5.055], [3.415, 0.221, 5.916], [10.224, 6.046, 11.41], [2.904, 8.981, 9.674], [9.588, 9.929, 7.919], [7.917, 5.713, 12.845], [6.605, 1.374, 11.522], [6.306, 9.661, 17.384], [7.849, 1.303, 7.669], [10.303, 8.498, 7.969], [2.657, 5.803, 8.229], [1.524, 5.984, 9.381], [7.112, 9.356, 7.287], [8.732, 4.411, 6.082], [4.313, 8.902, 7.466], [8.168, 8.371, 5.054], [0.994, 1.705, 9.144], [1.961, 10.352, 11.807], [10.418, 8.004, 9.502], [4.19, 2.051, 7.605], [7.878, 3.098, 5.589], [7.104, 5.451, 14.872], [4.403, 2.859, 16.301], [0.476, 8.278, 19.634], [7.866, 3.199, 19.914], [0.746, 4.318, 23.945], [5.983, 1.653, 18.466], [4.247, 4.318, 23.946], [0.747, 9.567, 23.946], [9.499, 1.909, 21.936], [4.456, 0.745, 20.32], [0.841, 3.076, 19.758], [7.747, 9.566, 23.945], [6.159, 10.206, 19.354], [2.128, 4.557, 19.306], [5.912, 6.868, 19.814], [4.248, 9.567, 23.946], [2.71, 7.819, 19.91], [5.998, 9.884, 22.126], [5.996, 1.911, 21.936], [9.498, 9.884, 22.125], [4.721, 8.515, 19.613], [7.774, 7.067, 15.894], [9.976, 6.051, 13.392], [2.496, 8.416, 23.516], [4.244, 7.126, 23.883], [0.401, 6.265, 15.496], [9.498, 3.167, 23.518], [7.42, 9.374, 14.622], [4.248, 5.752, 22.416], [7.749, 4.317, 23.946], [7.75, 7.125, 23.886], [4.249, 1.877, 23.893], [9.068, 7.499, 19.661], [2.497, 4.636, 22.127], [2.586, 2.18, 18.012], [1.323, 8.486, 16.852], [9.498, 4.631, 22.123], [5.998, 3.166, 23.519], [9.498, 8.416, 23.517], [7.376, 8.52, 19.979], [0.747, 7.125, 23.89], [4.249, 0.505, 22.42], [2.492, 7.162, 21.932], [3.658, 3.317, 19.983], [0.748, 1.876, 23.892], [3.984, 8.611, 12.024], [7.752, 4.634, 18.538], [0.67, 9.769, 18.283], [2.499, 1.914, 21.938], [6.51, 9.272, 11.976], [9.489, 1.959, 19.733], [2.497, 3.168, 23.52], [2.49, 9.867, 19.077], [7.081, 6.77, 18.086], [2.526, 1.44, 19.826], [5.999, 4.634, 22.128], [5.998, 7.16, 21.934], [5.642, 2.812, 19.977], [7.887, 5.926, 20.305], [5.317, 6.181, 14.539], [7.768, 0.617, 20.296], [7.749, 0.502, 22.418], [0.747, 5.754, 22.416], [7.038, 4.285, 16.662], [4.04, 6.146, 20.356], [7.747, 1.875, 23.888], [0.749, 0.504, 22.419], [1.059, 5.834, 20.311], [7.75, 5.751, 22.416], [9.501, 7.159, 21.934], [5.997, 8.417, 23.516], [2.498, 9.888, 22.129], [9.538, 0.581, 18.122], [8.944, 8.23, 17.729], [2.67, 6.604, 18.305], [1.453, 4.733, 17.228], [7.954, 7.434, 17.172], [6.409, 3.584, 14.33], [1.095, 0.658, 16.651], [4.77, 8.457, 14.869], [9.428, 3.155, 17.688], [6.178, 2.626, 15.823], [9.695, 10.439, 14.896], [2.903, 1.555, 16.268], [9.474, 5.689, 17.969], [1.867, 6.794, 16.528], [7.866, 1.589, 16.162], [10.494, 2.782, 15.315], [5.853, 9.813, 15.586], [3.883, 0.061, 16.266], [2.361, 2.336, 14.566], [10.141, 4.595, 16.561], [3.184, 6.779, 15.244], [9.671, 1.243, 16.248], [0.612, 0.602, 20.231], [4.46, 7.137, 14.852], [9.085, 4.856, 14.948], [5.747, 0.994, 14.824]]}, "structure_after_r2SCAN": {"cell_angstrom": [10.5, 10.5, 29.0], "elements": "Si O Si O O O O O O Si O O O O Si Si O Si O Si O O O O Si O Si Si O O Si O O Si Si Si O O O Si O Si O O O Si Si Si Si O O O O O O O O O O O Si Si O O Si O O Si O O O O Hf O O O O O O O O O O O Hf Hf Hf O Hf O O O O O Hf Hf O O Hf O Hf O O O Hf O O O O Hf Hf O O Hf O O O O Hf Hf O O Hf Hf O O Hf O O Hf O O O Hf Hf O O O Hf O Hf O Hf O O O O O B O O O O Nb O Nb O Nb O O Nb O O Nb O Nb O B O O", "tags": "11101010110010101110000110000110000010011010110111100110111000100001110011112122211211121222111221212222121122212221211121121112211112211221222211111111111111111111111111", "positions_angstrom": [[5.389, 8.312, 11.412], [-0.019, 0.835, 10.134], [2.513, 8.909, 11.258], [9.895, 1.526, 5.982], [6.119, 4.162, 11.66], [2.95, 8.216, 5.26], [5.846, 4.583, 18.931], [3.954, 6.67, 8.685], [0.875, 4.433, 13.376], [0.995, 2.901, 13.777], [7.539, 0.433, 5.213], [5.524, 9.154, 5.185], [1.561, 7.627, 11.497], [8.316, 4.594, 7.625], [7.403, 10.52, 11.387], [4.426, 3.384, 8.508], [5.818, 6.801, 11.744], [7.251, 4.429, 8.808], [1.896, 2.166, 10.421], [0.412, 2.685, 6.525], [1.203, 8.597, 7.171], [1.874, 0.763, 8.149], [1.94, 2.366, 6.108], [7.36, 5.658, 9.906], [8.934, 9.405, 13.703], [10.326, 4.081, 5.96], [7.068, 9.426, 5.655], [8.041, 10.284, 8.255], [0.317, 2.795, 8.154], [5.4, 8.502, 9.806], [1.03, 1.124, 11.385], [9.375, 7.399, 7.205], [2.1, 6.208, 6.754], [9.219, 7.242, 5.588], [4.06, 9.236, 5.914], [2.875, 1.327, 6.959], [0.409, 1.878, 12.657], [3.12, 4.274, 8.179], [8.546, 5.795, 5.263], [6.851, 5.593, 11.46], [9.647, 7.993, 13.423], [1.636, 7.568, 5.981], [8.704, 10.313, 12.345], [5.764, 4.244, 8.154], [7.444, 3.095, 9.716], [6.222, 2.808, 10.762], [8.265, 1.59, 6.09], [4.108, 8.265, 8.89], [0.635, 6.851, 10.384], [4.783, 2.762, 9.988], [7.703, 10.217, 9.822], [0.289, 7.352, 5.055], [3.415, 0.221, 5.916], [10.171, 5.961, 11.29], [2.842, 8.94, 9.661], [9.588, 9.929, 7.919], [7.911, 5.699, 12.733], [6.649, 1.455, 11.532], [6.269, 9.479, 17.145], [7.849, 1.303, 7.669], [10.303, 8.498, 7.969], [2.657, 5.803, 8.229], [1.508, 5.962, 9.35], [7.112, 9.356, 7.287], [8.732, 4.411, 6.082], [4.313, 8.902, 7.466], [8.168, 8.371, 5.054], [0.977, 1.69, 9.127], [1.834, 10.277, 11.795], [10.414, 8.01, 9.502], [4.19, 2.051, 7.605], [7.878, 3.098, 5.589], [7.089, 5.282, 14.696], [4.46, 2.661, 15.945], [0.475, 8.145, 19.391], [7.862, 3.075, 19.671], [0.732, 4.2, 23.668], [5.985, 1.522, 18.185], [4.233, 4.201, 23.669], [0.733, 9.45, 23.669], [9.485, 1.791, 21.659], [4.456, 0.628, 20.046], [0.913, 2.951, 19.456], [7.733, 9.448, 23.668], [6.149, 10.067, 19.095], [2.201, 4.477, 19.081], [5.897, 6.738, 19.529], [4.234, 9.449, 23.669], [2.696, 7.734, 19.65], [5.984, 9.766, 21.849], [5.982, 1.793, 21.66], [9.484, 9.766, 21.848], [4.708, 8.392, 19.37], [7.783, 6.925, 15.64], [9.967, 5.999, 13.261], [2.482, 8.299, 23.24], [4.23, 7.009, 23.606], [0.351, 6.216, 15.342], [9.484, 3.049, 23.242], [7.531, 9.263, 14.514], [4.234, 5.634, 22.139], [7.736, 4.2, 23.67], [7.736, 7.007, 23.609], [4.235, 1.759, 23.616], [9.072, 7.34, 19.394], [2.483, 4.518, 21.85], [2.727, 2.086, 17.728], [1.332, 8.406, 16.602], [9.484, 4.513, 21.846], [5.984, 3.049, 23.242], [9.484, 8.298, 23.24], [7.37, 8.375, 19.702], [0.734, 7.007, 23.613], [4.235, 0.387, 22.143], [2.478, 7.045, 21.655], [3.679, 3.19, 19.762], [0.734, 1.758, 23.615], [3.916, 8.624, 12.011], [7.74, 4.499, 18.292], [0.642, 9.65, 18.058], [2.485, 1.796, 21.661], [6.401, 9.399, 11.985], [9.496, 1.854, 19.469], [2.484, 3.051, 23.244], [2.475, 9.745, 18.829], [7.072, 6.63, 17.812], [2.527, 1.346, 19.537], [5.985, 4.516, 21.851], [5.984, 7.042, 21.657], [5.653, 2.671, 19.707], [7.861, 5.795, 20.046], [5.237, 5.867, 14.437], [7.745, 0.503, 20.031], [7.735, 0.384, 22.142], [0.733, 5.636, 22.139], [7.008, 4.115, 16.44], [4.0, 5.998, 20.067], [7.734, 1.757, 23.611], [0.735, 0.386, 22.142], [1.044, 5.707, 20.036], [7.736, 5.633, 22.14], [9.487, 7.042, 21.657], [5.984, 8.299, 23.239], [2.485, 9.77, 21.852], [9.512, 0.455, 17.901], [8.94, 8.105, 17.475], [2.696, 6.539, 18.028], [1.491, 4.661, 16.983], [7.956, 7.311, 16.917], [6.603, 3.37, 14.061], [1.11, 0.592, 16.524], [4.924, 8.205, 14.588], [9.441, 3.038, 17.477], [6.257, 2.419, 15.532], [9.809, 10.373, 14.719], [2.953, 1.418, 15.989], [9.479, 5.572, 17.796], [1.889, 6.728, 16.271], [7.893, 1.404, 15.97], [10.552, 2.732, 15.177], [5.877, 9.632, 15.339], [3.888, -0.11, 15.931], [2.364, 2.221, 14.312], [10.177, 4.509, 16.367], [3.125, 6.75, 14.909], [9.722, 1.172, 16.066], [0.605, 0.496, 19.961], [4.461, 6.927, 14.616], [9.098, 4.732, 14.777], [5.804, 0.802, 14.538]]}, "run_times": ["melt and quench of 2 cells with the learned potential PET-MAD, 64 runs (170 atoms): 2,084 to 5,626 s each on 4 vCPUs (AMD EPYC, Intel Xeon).", "r²SCAN relaxation, 126 runs (170 atoms): 123 to 1,141 s each on 16 vCPUs (AMD EPYC, Intel Xeon).", "HSE06 single point, 4 runs (170 atoms): 560 to 1,243 s each on 16 vCPUs (Intel Xeon)."]}